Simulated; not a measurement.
{"property": "migration barrier of a dopant or an impurity", "host": "Ga2O3", "host_structure": "β-phase", "guest": "N", "defect": "interstitial N", "charge": 3, "unpaired_electrons": 0, "choice_of_charge": "A rough first look in r²SCAN tried the charges +3, +1, −1 and −3. This one was taken as the lowest of those over part of the gap. It needn't be the stable one at a given Fermi level.", "definition": "The highest point of the lowest path that was found on which the guest can travel without end in at least one direction, counted from the defect's lowest form (a form is a relaxed local minimum), at a fixed charge and spin. As for diffusion in equilibrium, the path needn't pass through that form, though a guest that starts there has to get out of it first. The guest may take a host atom's site while that atom stays beside it (within 3.3 Å for the lowest form, unless the path has a lower one, and about 4.5 Å on the way, or 0.3 Å more in the larger cell). It leaves out the energy to form the defect, and any trapping at others.", "method": "Plane-wave PAW DFT in our DFT code, on the host's r²SCAN lattice, with the supercell fixed and all atoms free. Forms were relaxed from many starts and joined by climbing-image elastic bands, in r²SCAN at 420 eV, in 90 sites with one mean-value k-point. The search then went on from its low forms and hops in 240 sites with one mean-value k-point. In all it took 166 relaxations and 150 bands in r²SCAN. r²SCAN's barrier is from single points on the deciding structures, at 520 eV with 2×2×2 k-points. HSE06's adds to each of those the change from r²SCAN to HSE06 in the 90-site cell, where both relaxed the forms and the bands. HSE06 had no search of its own. The barrier has no spin polarisation. Single points at 420 eV, with the searches' k-points, then tested the lowest form and the highest saddle against r²SCAN's triplet and, if that lay under 2.5 eV above, against a start with opposite spins. Warnings about magnetism can come from those. A charged cell has a uniform background, and no correction, which would nearly cancel in a barrier. There is no zero-point, thermal, spin–orbit or added dispersion term.", "known_errors": "Against measured barriers of interstitials, r²SCAN missed 13 in covalent semiconductors, mostly silicon, by 0.11 eV on average (at worst 0.75 too low); 5 of H, Li and He in TiO₂, SnO₂ and In₂O₃ by 0.42 eV on average (at worst 1.15 too low); and 10 loosely measured ones, most in nitrides, by 0.43 eV on average (at worst 1.15 too low). HSE06 did about as well. None was of a halogen or in HfO₂, ZrO₂ or Al₂O₃, and a measured barrier can include trapping or be along a harder direction. The search can miss a lower form or path. A second one, with other random starts and twice the effort, moved 3 of 97 barriers by over 0.1 eV. VASP, on the same structures, came within 0.02 eV of 18 r²SCAN barriers of closed-shell defects in hosts with a gap, on average, and 0.11 at worst.", "migration_barrier_eV": {"r2SCAN": 0.66, "HSE06": 0.65}, "r2SCAN_barrier_is_for_travel": "along [0 1 0]", "directions": {"about": "These are r²SCAN's as relaxed, and those by extent count from form A. Directions and planes are in the conventional cell, and stand for their equivalents, which together may span more dimensions than one path does. All but the lowest had a lighter search, and so are upper bounds.", "r2SCAN_barriers_by_extent_of_travel_eV": {"along [0 1 0]": 0.66, "within the (2 0 -1) plane": 1.86, "in all three dimensions": 2.0}}, "path": {"about": "Structures and energies here are r²SCAN's as relaxed, before the final single points, and energies count from form A. A letter stands for all of a form's copies by symmetry, and a hop may be taken either way. Up to five of the lowest forms are listed, with those on the path. Other atoms than those named may lie well off their sites.", "forms": {"A": {"r2SCAN_energy_eV": 0.0, "is": "N between the sites. Nearest to the guest are 2 O at 1.21 to 1.34 Å."}, "B": {"r2SCAN_energy_eV": 0.08, "is": "N between the sites. Nearest to the guest are 2 O at 1.25 to 1.30 Å."}, "C": {"r2SCAN_energy_eV": 0.28, "is": "N between the sites. Nearest to the guest are 2 O at 1.23 to 1.27 Å."}, "D": {"r2SCAN_energy_eV": 0.33, "is": "N 0.9 Å from a site of O. Nearest to the guest are 2 O at 1.20 to 1.32 Å."}, "E": {"r2SCAN_energy_eV": 0.35, "is": "N 1.0 Å from a site of O. Nearest to the guest are 2 O at 1.23 to 1.27 Å."}, "F": {"r2SCAN_energy_eV": 0.35, "is": "N between the sites. Nearest to the guest are 3 O at 1.38 to 1.43 Å."}}, "hops": [{"hop": 1, "between": ["A", "F"], "largest_moves": "Ga by 0.8 Å", "r2SCAN_energies_along_it_eV": [0.0, 0.08, 0.19, 0.51, 0.35]}, {"hop": 2, "between": ["E", "A"], "largest_moves": "N by 1.1 Å and O by 0.9 Å", "r2SCAN_energies_along_it_eV": [0.35, 0.39, 0.66, 0.2, 0.0], "is_the_highest": true}, {"hop": 3, "between": ["E", "A"], "largest_moves": "N by 0.8 Å", "r2SCAN_energies_along_it_eV": [0.35, 0.51, 0.22, 0.07, 0.0]}], "a_sequence_of_hops_that_repeats": [1, 1, 2, 3], "at_the_highest_saddle": "Nearest to the guest are 2 O at 1.19 to 1.37 Å."}, "r2SCAN_as_relaxed_by_sites_in_the_supercell_eV": {"90": 0.7, "240": 0.66, "90, for the larger cell's form and saddle": 0.7}, "structures": {"about": "The cells are the host's r²SCAN ones. The atoms are those within 4.5 Å of the guest, in Å from it, as r²SCAN relaxed them. The saddle needn't lie beside the lowest form.", "space_group": "C2/m (12)", "conventional_cell_ang": [[12.255, 0.0, 0.0], [0.0, 3.039, 0.0], [-1.386, 0.0, 5.64]], "supercell_ang": [[13.641, 0.0, -5.64], [-2.772, 9.117, 11.281], [-2.772, -9.117, 11.281]], "lowest_form": ["N 0.00 0.00 0.00", "O 0.28 0.86 -0.80", "O -1.30 -0.32 0.00", "O 1.00 -1.89 -1.10", "Ga 1.43 -1.82 0.72", "O 0.04 1.18 2.18", "O 2.51 -0.35 1.01", "O 0.07 -1.84 2.04", "Ga 1.84 1.14 1.78", "Ga -2.04 -0.35 -1.90", "Ga -1.93 1.33 1.59", "Ga 1.43 -0.54 -2.43", "O -0.54 -0.39 -2.93", "O -1.48 2.66 0.28", "Ga -1.83 -1.98 1.49", "O -2.00 -0.33 2.71", "Ga -0.13 -0.34 3.54", "Ga -1.90 2.69 -1.52", "O -2.94 1.20 -1.85", "O -1.44 -3.38 0.22", "O 3.20 -0.36 -1.81", "O 2.45 2.65 0.99", "O -0.54 2.64 -2.82", "Ga 1.36 2.83 -2.37", "O -2.93 -1.89 -1.83", "O 1.50 1.14 -3.48", "O -3.71 1.16 1.00", "O 1.86 -0.25 3.69", "Ga -1.90 -3.40 -1.56", "O -3.66 -1.85 0.99", "O 2.40 -3.36 1.02", "Ga 1.31 -3.47 -2.19", "O 0.94 4.16 -1.05", "O 1.49 -1.95 -3.69", "Ga 1.40 4.14 0.73", "O -2.01 2.73 2.87", "Ga -0.43 1.16 -4.30", "Ga -0.12 2.71 3.57", "O -0.58 -3.39 -2.87"], "highest_saddle": ["N 0.00 0.00 0.00", "O 0.21 -1.17 -0.16", "O -1.28 0.31 0.38", "Ga 1.22 0.94 -1.92", "O 0.82 2.32 -0.63", "O -0.71 0.71 -2.43", "Ga -2.23 0.68 -1.41", "O -0.12 -0.85 2.64", "Ga 1.24 2.19 1.16", "O 2.27 0.69 1.46", "Ga 1.70 -0.82 2.30", "Ga -2.06 -0.99 1.97", "O -1.77 -2.43 0.75", "O -0.12 2.14 2.46", "Ga 1.18 -2.49 -1.87", "O 2.99 0.72 -1.33", "O 1.31 -0.79 -2.99", "Ga -2.12 -2.39 -1.05", "O -0.74 -2.30 -2.34", "O -3.13 -0.87 -1.37", "O 2.27 -2.33 1.47", "Ga -2.02 2.35 1.99", "O -2.18 0.68 3.14", "Ga -0.61 -0.81 -3.82", "O 0.77 -3.85 -0.58", "O 2.99 -2.32 -1.33", "O -3.10 2.22 -1.32", "Ga -0.31 0.67 3.98", "O -1.63 3.72 0.70", "O 1.30 2.30 -3.22", "Ga 1.21 -3.81 1.21", "Ga 4.01 -0.81 -1.08", "O -3.88 -0.82 1.48", "Ga 1.13 3.85 -1.73", "Ga -2.07 3.74 -1.08"]}, "warnings_in_any_run_including_those_set_aside": {"cutoff_below_recommended": "The cutoff of 420 eV is below the recommended 500 eV.", "neb_end_point": "The first end point is at least 0.221 eV higher than another geometry on the same side of the energy maximum, so the barrier from this end point is underestimated.", "barrier_in_doubt": "The path is highest at an end point, so it has no barrier, to the accuracy of force_tolerance.", "lost_moment": "An atom or the cell lost its initial magnetic moment."}, "run_times": ["a first look at one charge, with several r²SCAN relaxations side by side, in our DFT code (91 atoms): 435 s on 16 vCPUs (AMD EPYC).", "a stretch of the search, which is many r²SCAN relaxations and elastic bands, in our DFT code, 6 runs (91 to 241 atoms): 1,132 to 7,210 s each on 16 vCPUs (AMD EPYC).", "r²SCAN single point, in our DFT code, 2 runs (91 atoms): 19 to 22 s each on 16 vCPUs (AMD EPYC).", "r²SCAN single point, at the higher cutoff and on the finer mesh, in our DFT code, 7 runs (241 atoms): 256 to 671 s each on 16 vCPUs (AMD EPYC, Intel Xeon).", "relaxations in r²SCAN and then in HSE06, in our DFT code, 2 runs (91 atoms): 115 to 118 s each on 16 vCPUs (AMD EPYC).", "elastic bands in r²SCAN and then in HSE06, with their ends' relaxations, in our DFT code, 5 runs (91 atoms): 379 to 839 s each on 16 vCPUs (AMD EPYC).", "HSE06 single point, in our DFT code (91 atoms): 82 s on 16 vCPUs (AMD EPYC).", "r²SCAN single points that test a closed shell against spin-polarised states, in our DFT code (241 atoms): 531 s on 16 vCPUs (AMD EPYC).", "r²SCAN and HSE06 single points that test a closed shell against spin-polarised states, in our DFT code, 2 runs (91 atoms): 364 to 410 s each on 16 vCPUs (AMD EPYC)."]}